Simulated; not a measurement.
{"formula": "CsCu3MnSe4", "space_group": "P2_1/m", "property": "relaxed structure and formation energy", "method": {"name": "r²SCAN", "program": "dft", "known_error": "On magnetic metals in our tests, it missed measured formation enthalpies by 0.08 eV per atom and volumes by 2% on average. Its competing phases and elements may have used any of our builds. Put on one zero, their energies agreed within 0.13 meV per atom in nine of ten, but about one magnetic run in fifty ended in another state."}, "notes": ["The hull is built from a list of measured and predicted phases of these elements, in the same method. Most of those were relaxed by a learned potential and then loosely by DFT, which in a few left the potential's cell as it was.", "In our tests the cohesive energies of 22 transition metals missed by 0.4 eV per atom on average, and a compound carries its elements' errors in proportion.", "The states at the Fermi level are averaged over about 0.1 eV.", "A label such as Cu1 counts that element's sites, in the structure's order.", "r²SCAN can give a metal moments that are too large, or that the real one lacks, and can choose the wrong order."], "structure": {"cell": {"a": 5.774, "b": 7.648, "c": 10.416, "beta": 106.49}, "sites": [["Cs", "2e", 0.1879, 0.25, 0.382], ["Cu", "2e", 0.1454, 0.25, 0.7963], ["Cu", "4f", 0.2789, 0.0088, 0.9979], ["Mn", "2e", 0.649, 0.25, 0.7901], ["Se", "2e", 0.8049, 0.25, 0.6049], ["Se", "2e", 0.9887, 0.25, 0.0011], ["Se", "4f", 0.4002, 0.5063, 0.7944]], "relaxed_in": "r²SCAN", "before_relaxation": {"source": "a calculated one from the Open Quantum Materials Database", "space_group": "P2_1/m", "cell": {"a": 5.822, "b": 7.622, "c": 10.079, "beta": 106.63}, "sites": [["Cs", "2e", 0.1834, 0.25, 0.3848], ["Cu", "2e", 0.1437, 0.25, 0.7911], ["Cu", "4f", 0.2801, 0.0102, 0.997], ["Mn", "2e", 0.6473, 0.25, 0.7907], ["Se", "2e", 0.7901, 0.25, 0.5989], ["Se", "2e", 0.9818, 0.25, 0.0024], ["Se", "4f", 0.4033, 0.5054, 0.7839]]}}, "values": {"formation_energy_eV_per_atom": -0.609, "energy_above_hull_meV_per_atom": 28, "cohesive_energy_eV_per_atom": 3.47, "band_gap_eV": 0.0, "states_at_fermi_level_per_eV_per_atom": 0.32, "unenhanced_sommerfeld_coefficient_mJ_per_K2_per_mol_of_atoms": 0.75, "density_g_per_cm3": 5.23, "volume_Å3_per_atom": 24.5, "magnetic_order": "ferromagnetic", "kind_of_order_is_decided_in_this_method": true, "net_moment_μB_per_formula_unit": 3.0, "dimensions_of_bonding": 3, "is_polar": false, "nearest_neighbours_Å": {"Mn–Se": 2.35, "Cu–Se": 2.37, "Cs–Se": 3.63}, "neighbours": {"Cs": "9 Se at 3.63 to 3.87 Å [2 more Se at 4.56 Å]", "Cu1": "4 Se (1 at 2.37, 2 at 2.45 and 1 at 2.54 Å), 2 Cu at 2.74 Å and 2 Mn at 2.85 and 2.93 Å [CuSe₄ tetrahedron]", "Cu2": "4 Se (2 at 2.42, 1 at 2.50 and 1 at 2.51 Å), 2 Cu at 2.54 and 2.74 Å and 1 Mn at 2.91 Å [CuSe₄ tetrahedron, angles 100 to 116°]", "Mn": "4 Se (1 at 2.35, 2 at 2.44 and 1 at 2.50 Å) and 4 Cu (1 at 2.85, 2 at 2.91 and 1 at 2.93 Å) [MnSe₄ tetrahedron]", "Se1": "1 Mn at 2.35 Å, 1 Cu at 2.37 Å (Mn–Se–Cu 74°) and 4 Cs (1 at 3.63, 1 at 3.66 and 2 at 3.83 Å)", "Se2": "1 Mn at 2.50 Å, 5 Cu (2 at 2.50, 2 at 2.51 and 1 at 2.54 Å) and 1 Cs at 3.80 Å", "Se3": "3 Cu (2 at 2.42 and 1 at 2.45 Å), 1 Mn at 2.44 Å and 2 Cs at 3.85 and 3.87 Å"}, "lowest_mixture_of_other_formulas": [{"formula": "CsCu3Se3", "space_group": "Pm-3n", "share_of_atoms": 0.432, "formation_energy_eV_per_atom": -0.549, "structure_is_from": "Alexandria"}, {"formula": "Cs2Mn3Se4", "space_group": "Ibam", "share_of_atoms": 0.222, "formation_energy_eV_per_atom": -1.235, "structure_is_from": "the Materials Project"}, {"formula": "Cu3Se2", "space_group": "P-42_1m", "share_of_atoms": 0.216, "formation_energy_eV_per_atom": -0.191, "structure_is_from": "the Materials Project"}, {"formula": "CuMn2Se4", "space_group": "Fd-3m", "share_of_atoms": 0.13, "formation_energy_eV_per_atom": -0.651, "structure_is_by_analogy": true}], "energy_above_that_mixture_meV_per_atom": 28}, "notes_on_the_results": {"notes": ["DFT reaches this structure both by itself and after a learned potential has taken the relaxation's first steps. No distortion of lower symmetry was looked for, except any that an order of spins or orbitals brings, so the crystal may be unstable against one.", "Through its 4 Se, Cu1 shares edges with 2 Cu and 2 Mn, and corners with 4 Cu (Cu–Se–Cu 108 to 112°). Through its 4 Se, Cu2 shares edges with 3 Cu and 1 Mn, and corners with 6 Cu (Cu–Se–Cu 95 to 176°) and 2 Mn. Through its 4 Se, Mn shares edges with 4 Cu, and corners with 4 Cu. That count leaves out Cs.", "The formation energy is relative to bcc Cs, fcc Cu, antiferromagnetic δ-Mn (lower in r²SCAN than its usual form) and trigonal Se.", "Learned potentials relaxed some other structures of this formula and put them higher, and DFT didn't calculate them. The nearest is in space group P-43m, and is estimated to lie about 240 meV per atom higher.", "The relaxed crystal is itself among the listed phases, one from OQMD."]}, "run_times": {"relaxation_and_ground_state": ["The learned potential PET-OMat, first guess at the structure, which DFT may not use (18 atoms): 10 s on 4 vCPUs (AMD EPYC).", "r²SCAN single point, 2 runs (18 atoms, 24 k-points, spin-polarised): 59 to 60 s each on 4 vCPUs (Intel Xeon).", "r²SCAN single point, 17 runs (spin-polarised): from 20 s (18 atoms, 72 k-points, light settings) to 2.4 min (72 atoms, 24 k-points, light settings) on 16 vCPUs (Intel Xeon), summing to 17 min.", "r²SCAN relaxation, 2 runs (18 atoms, spin-polarised, 5 steps): 41 s (36 k-points) and 78 s (90 k-points) on 16 vCPUs (Intel Xeon).", "r²SCAN single point with band energies, 3 runs (18 atoms, 224 k-points, spin-polarised): from 55 s (bands at 10 k-points) to 1.9 min (bands at 168 k-points) on 16 vCPUs (Intel Xeon), summing to 4.4 min.", "Together these used 6.4 vCPU-hours."]}}